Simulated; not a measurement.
{"formula": "V6CrNi", "space_group": "Cmmm", "property": "orbital make-up of the electronic states", "method": {"name": "r²SCAN, with Löwdin's projections of the states", "program": "our DFT code", "known_error": "In our tests on 61 crystals, our DFT code and VASP agreed within 0.05 eV on a centre and 1 point on a share nine times in ten, but another choice of orbitals often changes a share by 10 to 60% of itself, and typically moves a centre by 0.1 eV, or by 0.3 for an early metal's d and 0.7 for a metal's p."}, "notes": ["Our DFT code projects the states on free atoms' orbitals, made orthogonal by Löwdin's method, and our own script averages over energy, so counts and shares are approximate.", "A shell's centre is the mean energy of the middle 80% of its filled states, over all its element's atoms, and its marks are the means around their 10% and 90% points. Its count includes its share of the bonds, so a formally empty shell has one too.", "Energies are from the Fermi level, and states are counted down to −12 eV, or −17 for V 3d and Cr 3d. A shell may have gaps between its marks, so its centre is a mean and needn't be a level. Weight in a distant band can pull a mark far out, and the centre too.", "Densities of states are of both spins, and are converged to about 5%, except beside narrow peaks and in dips. Those at the Fermi level are averaged over about 0.1 eV, so beside a steep edge they take in its tail.", "The rest of the states lies in shells that aren't named, such as most elements' outer s, or in no orbital, as between the atoms. Most metals' empty p shells aren't projected on, so their neighbours' counts and shares take in part of that weight.", "The remaining notes are on the crystal's structure and ground state.", "r²SCAN puts the magnetic metals Cr, Fe and Co too low in energy beside many of their compounds, so one that has been made can seem unstable, most of all where that element is among its competing phases."], "caution": "The crystal's structure or ground state is in some doubt; see the notes after the results.", "values": {"filled_shells": {"V 3d": {"electrons_per_atom": 4.0, "centre_eV": -1.61, "lower_mark_eV": -3.4, "upper_mark_eV": -0.3}, "Cr 3d": {"electrons_per_atom": 5.3, "centre_eV": -1.65, "lower_mark_eV": -3.3, "upper_mark_eV": -0.5}, "Ni 3d": {"electrons_per_atom": 8.7, "centre_eV": -2.78, "lower_mark_eV": -3.6, "upper_mark_eV": -1.3}}, "states_at_the_fermi_level_per_eV_per_atom": 0.89, "mean_states_per_eV_per_atom_in_ranges_from_the_fermi_level": {"−1.5 to 0 eV": 1.47, "−0.3 to 0 eV": 1.09, "0 to 0.3 eV": 0.92, "0 to 1.5 eV": 0.86}, "shares_at_the_fermi_level_percent": {"V 3d": 69, "Ni 3d": 10, "Cr 3d": 9, "the rest": 12}, "states_at_the_fermi_level_per_eV_per_atom_of_its_element": {"V 3d": 0.81, "Cr 3d": 0.62, "Ni 3d": 0.71}}, "structure": {"cell": {"a": 5.859, "b": 8.431, "c": 4.063}, "sites": [["V", "4e", 0.25, 0.25, 0], ["V", "4h", 0.2364, 0, 0.5], ["V", "4j", 0, 0.2529, 0.5], ["Cr", "2a", 0, 0, 0], ["Ni", "2b", 0.5, 0, 0]], "relaxed_in": "r²SCAN", "starting_structure": "a calculated one from the Alexandria database"}, "ground_state": {"method": "r²SCAN", "program": "our DFT code", "energy_above_hull_meV_per_atom": 49, "magnetic_order": "ferromagnetic", "kind_of_order_is_decided_in_this_method": false}, "notes_on_the_results": {"notes": ["Within 1.5 eV of the Fermi level the density of states, per eV and atom and averaged over about 0.1 eV, is highest (1.67) at −0.45 eV. It stays above half of that from −1.93 to +0.68 eV, which reaches beyond those 1.5 eV. Within 1.5 eV of the Fermi level it is lowest (0.54) at +0.85 eV.", "The remaining notes are on the crystal's structure and ground state.", "The magnetic order is undecided, since the lowest states are too close to rank with confidence. DFT often gives a metal weak moments that the real one lacks, so this one's may not be real."]}, "run_times": {"this_property": ["Our DFT code, r²SCAN single point with density of states (8 atoms, 576 k-points, 3,136-point k-mesh for the density of states, spin-polarised): 66 s on 16 vCPUs (AMD EPYC)."]}}